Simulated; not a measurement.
{"step": "HCHO* → CH2* + O*", "face": "W(110)", "about": "Part of a network of reactions for the thermal atomic layer deposition of W on itself. The slab was cut from the crystal at rev-vdW-DF2's lattice (a = 3.172 Å), and is 6.7 Å thick, with its lowest 50% of atoms held. In rev-vdW-DF2's tests of this slab with Cl, CO and an adatom, a finer k-mesh than the energies' moved an energy of adsorption by up to 0.04 eV (2.1%), a wider cell (where the site was the same) by 0.010 eV (0.5%), and more held layers by 0.02 eV (0.8%), where the percentages are of those energies' mean size.", "method": "Plane-wave PAW DFT in our DFT code. rev-vdW-DF2 made the structures and vibrations, from starts that learned potentials proposed, and r²SCAN+rVV10, optB88-vdW and RPBE are single points on those structures. optB88-vdW is close kin to rev-vdW-DF2, so their agreement shows little, and RPBE has no dispersion, so it binds large fragments too weakly. A star marks what is adsorbed. Each fragment is alone in its cell on a clean face, where a film that grows is crowded and rough. Energies are electronic, with no zero-point energy unless they say so. The slab is W64, with its lowest 32 atoms held, in a cell of 1.14 nm² by 22.5 Å, with a dipole correction. Its k-mesh is 3×3 for structures and 3×3 for energies, which are extrapolated from a Gaussian smearing of 0.2 eV. Each energy had a search for lower electronic states. rev-vdW-DF2's also tested for a magnet, and the other methods have spin only where it found one. Wavenumbers are with the slab held still, so by the reduced mass the stretch of a bond to one of its atoms is too low, by up to about half where that atom is much the lighter. Reactants and products are each at their lowest found, and apart, from runs that aren't among those timed here. Free molecules and solids were relaxed in rev-vdW-DF2 too, in cells and meshes of their own, and each method has one cutoff for them and the slab. Atoms count as bonded within 1.22 times the sum of their covalent radii plus 0.1 Å, and hollows of different stacking aren't told apart.", "search": "The learned potential PET-MAD began 18 scans and 40 guesses with the bonds half made, and refined the lowest, which it also tried at 24 other places. Another learned potential climbed from 32 copies of the lowest tops. DFT tried 3 of the lowest paths, and a lower one may exist. Moves between sites and conformers are taken to be faster than the step. One calculator jumped between all these structures, which is the likely cause of any warning on its trajectory's energy.", "known_errors": ["Against 15 barriers of small molecules on Ru, Rh, Ir and NiAl, derived from measurements (three are those of functionals that match molecular beams, one of them RPBE), the mean absolute error was 0.41 eV (46% of the mean size) in rev-vdW-DF2, 0.50 (55%) in r²SCAN+rVV10, 0.35 (39%) in optB88-vdW and 0.16 (18%) in RPBE. On average rev-vdW-DF2 put the 7 from the gas 0.56 eV (77%) too low, the 5 splittings on the surface 0.29 eV (31%) too low and the 3 recombinations 0.28 eV (22%) too high. In rev-vdW-DF2, 29 differences between them of over 0.2 eV (0.87 on average) were 58% off, and 86% had the right sign. So rev-vdW-DF2 missed our pass mark (0.2 eV and 25%, with differences under 50% off and 85% right in sign). RPBE met it. Trends between faces are barely tested. No measured case had a halogen, a precursor or a large ligand, or was on Mo or a silicide.", "A random 162 steps were searched again on PET-MAD alone, about three times as hard and from another seed. In rev-vdW-DF2 its top was over 0.1 eV lower (about 14% of a typical barrier) in 24, and that much higher in 11. Only 10 of the lower ones were converged saddles that lead to the products, and those were at most 0.5 eV lower.", "As a test of the program alone, VASP made r²SCAN+rVV10 single points on the same structures for 1099 steps of smaller fragments without spin. Its barriers differed from our DFT code's by a mean 0.004 eV (0.6% of their mean size), and by at most 0.03."], "outcome": "The top is a saddle that was converged on DFT's forces, with a negative curvature along its mode. DFT relaxations from its two sides gave the structures before and after it. Those could stop at 0.05 eV/Å, so either may be a shelf and no true minimum.", "top_above_the_reactants_eV": {"rev-vdW-DF2": 0.31, "r²SCAN+rVV10": 0.35, "optB88-vdW": 0.29, "RPBE": 0.32, "range": "0.06 eV, 19% of their mean size (0.06 eV without RPBE)"}, "top_above_the_free_molecule_eV": {"rev-vdW-DF2": -2.17, "r²SCAN+rVV10": -2.5, "optB88-vdW": -2.09, "RPBE": -1.35, "range": "1.15 eV, 57% of their mean size (0.41 eV without RPBE)", "signs": "agree"}, "reaction_energy_eV": {"rev-vdW-DF2": -1.69, "r²SCAN+rVV10": -1.81, "optB88-vdW": -1.68, "RPBE": -1.63, "range": "0.18 eV, 11% of their mean size (0.13 eV without RPBE)", "signs": "agree"}, "rates": {"about": "By transition-state theory, at kT/h over the highest in free energy of the top and the two sides, with no tunnelling, diffusion or count of equivalent paths. Where two fragments meet, a constant is per site, and is to be multiplied by both coverages. The adsorbate's atoms vibrate harmonically on a rigid slab, with imaginary modes and those under 50 cm⁻¹ raised to that, which understates the entropy of what is loosely bound.", "°C": [200, 300, 400], "forward": {"rev-vdW-DF2_zero_point_change_to_the_top_eV": -0.06, "rev-vdW-DF2_prefactor_over_the_top_at_300_°C_per_s": "9.3e+12", "log10_rate_constant_per_s": {"rev-vdW-DF2": [10.3, 10.8, 11.2], "r²SCAN+rVV10": [9.9, 10.5, 10.9], "optB88-vdW": [10.4, 10.9, 11.3], "RPBE": [10.2, 10.7, 11.1], "range": [0.5, 0.4, 0.4], "range_without_RPBE": [0.5, 0.4, 0.4]}}, "backward": {"rev-vdW-DF2_zero_point_change_to_the_top_eV": 0.02, "rev-vdW-DF2_prefactor_over_the_top_at_300_°C_per_s": "8.1e+12", "log10_rate_constant_per_s": {"rev-vdW-DF2": [-8.5, -4.8, -2.1], "r²SCAN+rVV10": [-10.2, -6.2, -3.3], "optB88-vdW": [-8.3, -4.6, -2.0], "RPBE": [-8.0, -4.3, -1.8], "range": [2.2, 1.9, 1.5], "range_without_RPBE": [1.9, 1.6, 1.3]}}, "from_the_gas": {"about": "Of an ideal gas that is trapped at every collision, and then either leaves or takes this step, on 15 sites a nm².", "collisions_per_site_and_s_at_10_Pa": [15000.0, 13000.0, 12000.0], "log10_chance_per_collision": {"rev-vdW-DF2": [0.0, 0.0, 0.0], "r²SCAN+rVV10": [0.0, 0.0, 0.0], "optB88-vdW": [0.0, 0.0, 0.0], "RPBE": [0.0, 0.0, 0.0], "range": [0.0, 0.0, 0.0], "range_without_RPBE": [0.0, 0.0, 0.0]}}}, "in_rev-vdW-DF2": {"apart": {"HCHO*": "C to 3 W; H to 1 W; O to 2 W", "CH2*": "C to 3 W; H to 1 W", "O*": "O to 3 W"}, "along_the_path": {"before": {"eV_against_the_top_on_the_structures_mesh": -0.31, "parting_C1–O4_Å": 1.46, "bonded": "C to 3 W; H to 1 W; O to 2 W"}, "top": {"eV_against_the_top_on_the_structures_mesh": 0.0, "parting_C1–O4_Å": 1.86, "bonded": "C to 3 W; H to 1 W; O to 2 W"}, "after": {"eV_against_the_top_on_the_structures_mesh": -1.96, "parting_C1–O4_Å": 2.86, "bonded": "C to 3 W; H to 1 W; O to 3 W"}}, "at_the_top": {"bonds_to_the_slab_Å": {"C1–W(s)": [2.21, 2.26, 2.63], "H3–W(s)": [2.04], "O4–W(s)": [2.0, 2.12]}, "own_bonds_Å": {"C1–H2": 1.1, "C1–H3": 1.16}, "bader_charge_e": -1.28, "bader_charges_e": {"C1": -0.45, "H2": 0.12, "H3": 0.01, "O4": -0.96}, "work_function_eV": {"clean": 5.02, "with_it": 4.78}, "d_band_centre_of_the_bonded_atoms_when_clean_eV": 0.0, "largest_move_of_a_slab_atom_Å": 0.09, "wavenumbers_cm-1": "493i 157 285 333 463 521 565 766 921 1416 2380 3022", "structure_Å": "C1 0.00 0.00 1.66; H2 0.51 0.10 2.62; H3 -1.03 -0.42 1.98; O4 -0.71 1.72 1.55; W(s) -1.35 -0.71 -0.01; W(s) 0.58 2.00 0.06; W(s) 1.41 -0.61 0.08; W(s) -2.21 1.97 0.08"}}, "notes": ["No barrier was sought between the gas and its adsorbed state."], "run_times": ["a search for a fragment's poses with the learned potential PET-MAD (68 atoms): 62 s on 16 vCPUs (Intel Xeon).", "a search for a step's saddles with the learned potential PET-MAD (68 atoms): 544 s on 16 vCPUs (Intel Xeon).", "rev-vdW-DF2 search for a saddle and its ends in our DFT code, with the learned potential PET-MAD choosing the steps (68 atoms): 1,292 s on 16 vCPUs (AMD EPYC).", "rev-vdW-DF2 relaxation of a slab in our DFT code (64 atoms): 78 s on 16 vCPUs (Intel Xeon).", "rev-vdW-DF2 single point on a slab in our DFT code, with a search for lower electronic states, 3 runs (64 to 68 atoms): 35 to 918 s each on 16 vCPUs (AMD EPYC, Intel Xeon).", "r²SCAN+rVV10 single point on a slab in our DFT code, with a search for lower electronic states, 2 runs (64 to 68 atoms): 139 to 196 s each on 16 vCPUs (AMD EPYC, Intel Xeon).", "optB88-vdW single point on a slab in our DFT code, with a search for lower electronic states, 2 runs (64 to 68 atoms): 75 to 76 s each on 16 vCPUs (AMD EPYC, Intel Xeon).", "RPBE single point on a slab in our DFT code, with a search for lower electronic states, 2 runs (64 to 68 atoms): 36 to 76 s each on 16 vCPUs (AMD EPYC).", "searches for saddles and their ends with a learned potential, and not DFT (68 atoms): 13 s on one shared H100.", "rev-vdW-DF2 force constants of an adsorbate by finite differences in our DFT code (68 atoms): 861 s on 16 vCPUs (AMD EPYC)."]}